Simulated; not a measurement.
{"formula": "NiCu", "space_group": "R-3m", "property": "optical response and colour of a metal", "method": {"name": "r²SCAN", "program": "dft", "known_error": "In our tests on 21 metals, its reflectance near 633 nm missed the measured one by 4 percentage points in the median, but by 19 to 28 in copper, TiN and AuAl₂, and in an earlier test by 38 in VN."}, "notes": ["The spectrum is that of independent particles, without local fields or spin–orbit coupling. The free electrons' damping isn't calculated, but taken as 0.1 eV. The transitions between bands are smeared by 0.1 eV, and their lifetimes, which would smooth peaks and dips, are left out.", "A reflectance is a flat surface's at normal incidence, and the colour is that of its mirror reflection in daylight. They and ε are means over polarisations. The film is free-standing and has that mean ε, and the sunlight is AM1.5G. The sphere is far smaller than the wavelength, and a value for a range is a mean over photon energy.", "r²SCAN puts the filled d bands of Cu too high, so any transitions from them begin too low, in a true metal by some tenths of an eV. These are the figures of the magnetic order that is given, and can change much with that order. The plasma energy and colour can be far off if the moments are false.", "The lowest plasmon is taken as the first energy at which ε₁ rises through zero with an ε₂ under 2, or under 5 if that zero is sharp. The strongest peak of energy loss can lie far higher. Over 8 eV ε₁ often grazes zero, so the plasmon can be many eV wide, and another zero could have counted. Its energy hasn't been tested against measurement.", "The remaining notes are on the crystal's structure and ground state.", "r²SCAN can give a metal moments that are too large, or that the real one lacks, and can choose the wrong order."], "caution": "The crystal's structure or ground state is in some doubt; see the notes after the results.", "values": {"unscreened_plasma_energy_of_free_electrons_eV": 5.42, "least_unscreened_plasma_energy_over_polarisations_eV": 4.44, "polarisation_of_plasmon_and_onset": "across c", "lowest_plasmon_eV": 10.91, "interband_onset_eV": null, "reflectance_percent": {"450 nm": 63, "550 nm": 66, "633 nm": 71, "650 nm": 71}, "permittivity_at_633_nm": {"ε1": -14, "ε2": 17}, "interband_ε2": {"0.5 eV": 132, "0.75 eV": 60, "1 eV": 36, "1.25 eV": 30, "1.5 eV": 23, "2 eV": 16, "3 eV": 9.6, "5 eV": 4.1}, "plasmonic_quality_−ε1/ε2_at_633_nm": 0.82, "colour_CIELAB": {"L*": 85, "a*": 2, "b*": 3, "C*": 4}, "sunlight_absorbed_by_an_opaque_piece_percent": 27, "daylight_through_a_10_nm_film_percent": 25, "width_of_hyperbolic_range_eV": 0.0, "absorption_of_a_small_sphere_in_water_um2_per_um3": {"400 to 700 nm": 17, "700 to 1350 nm": 3.3}, "mean_interband_ε2_from_800_to_2500_nm": 49}, "structure": {"cell": {"a": 2.488, "c": 24.491}, "sites": [["Ni", "6c", 0, 0, 0.1265], ["Cu", "6c", 0, 0, 0.376]], "relaxed_in": "r²SCAN", "starting_structure": "a calculated one from the Alexandria database"}, "ground_state": {"method": "r²SCAN", "program": "dft", "energy_above_hull_meV_per_atom": 30, "magnetic_order": "antiferromagnetic", "kind_of_order_is_decided_in_this_method": false}, "notes_on_the_results": {"notes": ["The free electrons' plasma energy is 5.42 eV (5.9 across c and 4.4 along c). The plasmon is given for light polarised across c, where the crystal conducts best. That polarisation's ε₁ first rises through zero at 4.92 eV, but with an ε₂ of 4.0 that is too damped to count as a plasmon. With such a loss a zero counts only if its width is under a fifth of its energy, and this one's width is 1.41 eV. The lowest zero that is sharp, or has little loss, is the plasmon at 10.91 eV.", "Up to 8 eV, the mean ε₂ of the transitions between bands has a local peak of 8.5 at 5.5 eV. For light polarised across c, the ε₂ of the transitions between bands is already over 1 at 0.3 eV, the lowest energy that is looked at, so no onset is given. A clear window, in which it stays under 1 just above the plasmon, is looked for only where the plasmon lies under 5 eV.", "At 633 nm, depending on the polarisation, it reflects 69% across c and 74% along c, a contrast of 4 points by the unrounded values.", "Between 0.5 and 5 eV, a small sphere of it in water absorbs with its most prominent peak at 4.52 eV, where its cross-section for each volume is 100 μm² per μm³ and ε is −2.0 + 4.3i. The sphere's plasmon needs ε₁ near −3.5 and a small ε₂.", "The remaining notes are on the crystal's structure and ground state.", "The magnetic order is undecided, since the lowest states are too close to rank with confidence."]}, "run_times": {"this_property": ["r²SCAN single point with independent-particle optics (8 atoms, 2,700 k-points, 50 empty bands, spin-polarised): 18 min on 16 vCPUs (AMD EPYC)."]}}